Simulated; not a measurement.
{"material": "amorphous HfO₂", "defect": "interstitial Cl", "method": "These results are calculated by density functional theory, in the hybrid HSE06 unless a key names another functional. The film is modelled by 6 periodic cells, with no surface, which were chosen from 12 for a low energy and a wide gap. First the learned potential PET-MAD-S 1.6 quenched them from the melt at about 70 K/ps, with springs to keep hot anions from pairing. r²SCAN then aged each by keeping whichever of over 100 local disturbances lowered it, and r²SCAN+rVV10 relaxed it to zero stress. Plain r²SCAN then relaxed its atoms once more. Each site is a random hollow of a cell. The film only relaxes about the defect, and isn't melted or annealed with it, so an impurity that was there during growth may be bonded otherwise. The search can move the defect by a bond or more, and to another place at each charge. Our plane-wave PAW DFT code relaxed each charge at fixed volume and spin, first in r²SCAN (500 eV) from distorted starts and from the neighbouring charges' structures, and then in HSE06 (450 eV) from the best of those, at Γ. Spin–orbit coupling and zero-point motion are left out. Charged cells have Kumagai and Oba's correction, and vertical levels that of Gake et al., both in our own code, with the film's dielectric constants from perturbation theory in r²SCAN, at Γ in one to three of its cells.", "known_error": "In our tests, mostly on vacancies, H and main-group guests in oxides and nitrides, a site's thermodynamic level in HSE06 moved by 0.05 eV in VASP at the same structures (root mean square), by 0.2 in a cell four times as large, and by 0.2 with 60% more starts, which moved a mean of six sites by 0.1. Most hardly moved, and a few by 1 eV or more. Those starts moved HSE06's vertical levels by 0.4 eV, and formation energies in both HSE06 and r²SCAN by 0.2, apart from two sites in Si₃N₄. Where we compared them, HSE06's gaps of such cells lay from about 1.5 eV under measured ones (SiO₂ and AlN) to about 1 over (Nb₂O₅), so whether a level near an edge is in a real film's gap isn't settled.", "check_against_measurements": "In HSE06, eleven vertical levels in amorphous oxides were 0.9 eV from measured absorption, photoemission and detrapping energies (root mean square), which misses our bar of 0.6, though an absorption also has the attraction that these leave out. The error in a change was 1.2 eV, against 2.1 for predicting none. HSE06's thermodynamic levels in two silicate glasses failed against redox potentials in melts: under 80% of pairs were in order, and changes were worse than predicting none. A melt compensates each charge and these cells don't, and the errors follow the defect's charge, by about 1 eV for each unit.", "definitions": "A level is the Fermi level at which two relaxed charges are equal in energy, whatever barrier lies between them. A vertical level keeps the atoms of its first charge, and has no attraction between electron and hole. Each method's edges are its own highest filled and lowest empty levels of the same cell with nothing added. They can be tail states, and they and the film's own traps can lie on the miscoordinated atoms that a fast quench leaves. U is the level at which a charge gains an electron less that at which it loses one. It is given only at sites where every carrier is on or beside the defect, so its mean needn't be the difference of the mean levels. A carrier counts as spread if under about half of it lies in a sphere of 15 atoms' volume. So small a cell can't hold a shallow, hydrogen-like state. A state with no unpaired electron is spin-restricted. Each method has its own state of each charge, which is the lowest that it found, except that one with a spread carrier has to be 0.7 eV lower to count, and one with a carrier trapped elsewhere 0.5 eV. Charges that weren't tried can be lower, as the film itself can trap further carriers. A bond is any contact within 0.45 Å of the covalent radii's sum that no third atom bridges at over 80°. Formation energies have the Fermi level at the method's own valence edge, and exchange atoms with Cl₂ molecules. They leave out what the glass itself gained, where undoing the defect shows a gain. An atom's spin or share is that in its Voronoi cell.", "charges_tried": ["+1", "0", "−1"], "site": "1 of 6", "place_angstrom": [9.53, 1.77, 4.34], "the_host_cells_atoms_by_number_of_bonds_in_r2scan": {"Hf": {"6": 14, "7": 14, "8": 8}, "O": {"2": 1, "3": 41, "4": 29, "5": 1}}, "structure_before_relaxing_made_from_the_r2scan_host": {"lattice_angstrom": [[10.566, 0.143, -0.157], [0.142, 10.863, -0.103], [-0.16, -0.101, 11.085]], "positions_angstrom": {"Hf1": [2.83, 9.88, 4.2], "Hf2": [1.1, 7.46, 5.82], "Hf3": [1.39, 3.92, 6.67], "Hf4": [3.85, 0.9, 6.82], "Hf5": [7.63, 8.93, 0.02], "Hf6": [0.51, 0.97, 2.54], "Hf7": [5.43, 5.91, 0.82], "Hf8": [6.88, 2.79, 9.57], "Hf9": [0.2, 3.37, 9.79], "Hf10": [7.76, 5.95, 9.0], "Hf11": [4.7, 8.28, 9.58], "Hf12": [6.27, 1.46, 5.02], "Hf13": [2.4, 4.17, 1.29], "Hf14": [4.3, 10.54, 1.34], "Hf15": [9.91, 8.02, 3.05], "Hf16": [9.15, 10.54, 5.29], "Hf17": [3.37, 2.3, 9.87], "Hf18": [4.66, 7.24, 6.59], "Hf19": [7.89, 0.35, 2.36], "Hf20": [9.37, 0.56, 10.02], "Hf21": [6.86, 10.21, 8.13], "Hf22": [10.09, 8.23, 8.78], "Hf23": [8.76, 3.55, 6.16], "Hf24": [6.33, 8.5, 3.11], "Hf25": [0.06, 4.59, 3.46], "Hf26": [2.98, 2.38, 4.25], "Hf27": [1.3, 10.69, 7.79], "Hf28": [5.25, 2.62, 1.64], "Hf29": [8.43, 3.65, 1.19], "Hf30": [0.07, 6.25, 0.44], "Hf31": [7.87, 7.48, 5.91], "Hf32": [2.57, 5.91, 9.0], "Hf33": [5.49, 4.24, 6.86], "Hf34": [1.37, 9.25, 11.39], "Hf35": [6.95, 5.21, 3.91], "Hf36": [3.57, 5.76, 3.68], "O37": [3.37, 9.23, 10.92], "O38": [9.57, 8.49, 5.09], "O39": [4.22, 0.54, 4.81], "O40": [8.63, 4.25, 3.15], "O41": [2.27, 2.12, 6.36], "O42": [9.65, 5.28, 9.69], "O43": [1.65, 5.54, 2.61], "O44": [7.63, 1.1, 8.89], "O45": [7.4, 4.0, 7.93], "O46": [3.64, 5.94, 1.58], "O47": [0.39, 12.24, 8.94], "O48": [6.81, 3.52, 5.24], "O49": [5.11, 5.43, 5.17], "O50": [10.19, 3.73, 7.6], "O51": [8.99, 2.66, 10.37], "O52": [10.46, 3.65, 5.08], "O53": [4.62, 2.68, 5.79], "O54": [3.1, 7.26, 5.18], "O55": [4.35, 1.15, 11.2], "O56": [5.33, 8.9, 7.7], "O57": [0.48, 11.11, 0.58], "O58": [2.15, -0.59, 2.12], "O59": [1.9, 2.61, -0.04], "O60": [2.14, 3.74, 8.69], "O61": [1.23, 8.68, 4.12], "O62": [7.28, 10.46, 4.15], "O63": [7.04, 4.73, 10.56], "O64": [3.84, 1.41, 2.5], "O65": [6.16, 7.8, 1.01], "O66": [2.97, 0.69, 8.67], "O67": [1.38, 2.88, 2.81], "O68": [6.01, 9.84, 10.01], "O69": [10.43, 4.32, 0.96], "O70": [8.49, 10.78, 0.35], "O71": [8.93, 7.05, 7.67], "O72": [0.64, 8.7, 7.35], "O73": [0.51, 8.13, 1.46], "O74": [8.61, 9.6, 9.19], "O75": [5.5, 6.5, 3.01], "O76": [8.98, 7.48, 10.52], "O77": [10.68, 6.4, 4.44], "O78": [6.57, 1.85, 3.04], "O79": [4.28, 3.85, 0.23], "O80": [2.4, 4.37, 4.91], "O81": [1.57, 5.08, 10.73], "O82": [3.95, 5.31, 7.51], "O83": [3.97, 3.81, 2.96], "O84": [7.83, 7.12, 3.82], "O85": [8.25, 5.44, 5.61], "O86": [5.99, 8.08, 5.23], "O87": [9.84, 10.76, 3.3], "O88": [0.06, 11.17, 6.43], "O89": [6.11, -0.6, 1.78], "O90": [9.62, 6.34, 2.04], "O91": [6.39, 6.3, 7.3], "O92": [4.21, 6.37, 10.19], "O93": [3.28, 7.69, 8.19], "O94": [6.61, 7.43, 9.67], "O95": [6.91, 2.36, 0.45], "O96": [5.85, 0.65, 6.95], "O97": [9.22, 1.97, 2.02], "O98": [1.09, 7.4, 10.07], "O99": [8.2, 1.56, 5.74], "O100": [6.47, 4.42, 1.95], "O101": [8.0, 9.49, 6.66], "O102": [0.52, 9.84, 9.56], "O103": [8.29, 8.94, 2.13], "O104": [1.32, 5.94, 7.26], "O105": [1.69, 0.76, 4.18], "O106": [2.78, 10.13, 6.31], "O107": [4.37, 9.18, 3.05], "O108": [5.03, 2.86, 8.65], "Cl109": [9.53, 1.77, 4.34]}}, "gap_in_hse06_ev": 5.63, "gap_in_r2scan_ev": 4.49, "levels": [{"charges": "+1/0", "above_valence_edge_in_hse06_ev": 1.91, "below_conduction_edge_in_hse06_ev": 3.72, "above_valence_edge_in_r2scan_ev": 1.0}, {"charges": "0/−1", "above_valence_edge_in_hse06_ev": 1.41, "below_conduction_edge_in_hse06_ev": 4.22, "above_valence_edge_in_r2scan_ev": 0.72}, {"charges": "+1/−1", "above_valence_edge_in_hse06_ev": 1.66, "below_conduction_edge_in_hse06_ev": 3.97, "above_valence_edge_in_r2scan_ev": 0.86}], "vertical_levels": [{"from_charge": "0", "to_charge": "−1", "above_valence_edge_in_hse06_ev": 2.97, "below_conduction_edge_in_hse06_ev": 2.66}, {"from_charge": "−1", "to_charge": "0", "above_valence_edge_in_hse06_ev": 0.14, "below_conduction_edge_in_hse06_ev": 5.49}], "u_by_charge_in_hse06_ev": {"0": -0.5}, "states_in_hse06": [{"charge": "+1", "unpaired_electrons": 0, "carriers": "on or beside the defect", "lowest_of_the_charges_tried_at_fermi_levels": "below 1.66 eV", "formation_energy_in_hse06_ev": 1.09, "formation_energy_in_r2scan_ev": 1.61, "correction_included_in_hse06_ev": 0.27, "bonds_of_the_added_Cl": "O at 1.69, O at 2.07, Hf at 2.56 Å", "new_bonds_between_anions": ["O88–Cl109 at 1.69 Å"], "other_minima": [{"uncorrected_energy_over_this_in_hse06_ev": 1.0, "unpaired_electrons": 2, "carriers": "some trapped elsewhere in the film"}], "unpaired_electrons_tried_in_either_method": [0, 2], "starts": {"HSE06": 2, "r²SCAN": 16}, "largest_force_ev_per_angstrom": 0.031, "relaxed_positions_of_atoms_that_moved_over_0.15_angstrom": {"Hf3": [1.46, 4.05, 6.7], "Hf16": [8.95, 10.45, 5.26], "O41": [2.4, 2.22, 6.44], "O47": [0.32, 12.23, 8.78], "O52": [10.44, 4.0, 5.12], "O72": [0.55, 8.82, 7.31], "O88": [0.14, 11.11, 6.17], "O99": [8.06, 1.44, 5.94], "Cl109": [10.54, 1.96, 5.47]}}, {"charge": "0", "unpaired_electrons": 1, "carriers": "on or beside the defect", "formation_energy_in_hse06_ev": 3.0, "formation_energy_in_r2scan_ev": 2.61, "bonds_of_the_added_Cl": "Hf at 2.54, Hf at 2.55, Hf at 2.92, Hf at 2.92 Å", "atoms_with_most_spin": [{"atom": "O99", "spin": 0.67, "from_the_added_atom_angstrom": 2.3, "bonds": "Hf at 2.17, Hf at 2.26, Hf at 2.34 Å"}, {"atom": "Cl109", "spin": 0.24}], "other_minima": [{"uncorrected_energy_over_this_in_hse06_ev": 0.28, "unpaired_electrons": 1}], "unpaired_electrons_tried_in_either_method": [1], "starts": {"HSE06": 2, "r²SCAN": 14}, "largest_force_ev_per_angstrom": 0.036, "relaxed_positions_of_atoms_that_moved_over_0.15_angstrom": {"O52": [10.51, 4.04, 5.19], "O87": [9.89, 10.49, 3.12], "O97": [9.22, 1.9, 1.84], "O99": [8.0, 1.45, 6.28], "Cl109": [9.17, 1.94, 4.4]}}, {"charge": "−1", "unpaired_electrons": 0, "lowest_of_the_charges_tried_at_fermi_levels": "above 1.66 eV", "formation_energy_in_hse06_ev": 4.41, "formation_energy_in_r2scan_ev": 3.33, "correction_included_in_hse06_ev": -0.08, "bonds_of_the_added_Cl": "Hf at 2.56, Hf at 2.56, Hf at 2.63, Hf at 2.99 Å", "unpaired_electrons_tried_in_either_method": [0], "starts": {"HSE06": 1, "r²SCAN": 11}, "largest_force_ev_per_angstrom": 0.031, "relaxed_positions_of_atoms_that_moved_over_0.15_angstrom": {"O52": [10.48, 4.13, 5.2], "O77": [10.69, 6.56, 4.37], "O87": [9.89, 10.46, 3.07], "O96": [5.68, 0.55, 7.0], "O97": [9.19, 1.89, 1.72], "O99": [7.92, 1.46, 6.25], "Cl109": [9.48, 1.94, 4.3]}}]}